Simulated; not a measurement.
{"material": "A free film of non-polar orthorhombic (Pbcn) Hf0.5Zr0.5O2 with (010) faces, 8 layers of cations thick, at its crystal's own lattice, bare", "series": ["A free film of Hf0.5Zr0.5O2 with faces that come from the fluorite cube's {100}, 8 layers of cations thick, at its crystal's own lattice, bare. What changes is the phase and its face.", "A free film of non-polar orthorhombic (Pbcn) Hf0.5Zr0.5O2 with (010) faces, at its crystal's own lattice, bare. What changes is the thickness.", "A free film of a compound in the phase non-polar orthorhombic (Pbcn) with (010) faces, 8 layers of cations thick, at its crystal's own lattice, bare. What changes is the compound."], "method": "Plane-wave PAW DFT in VASP 6.6.1, with static nuclei and a 600 eV cutoff, on a neutral periodic film of Hf8Zr8O32 with 14 Å of vacuum and a dipole correction. It was cut from the crystal's r²SCAN+rVV10 structure (indexed on a cell of 4.949, 5.694 and 5.209 Å at 90.0°, 90.0° and 90.0°), with a face of 4.949 × 5.209 Å at 90.0°. Hf and Zr fill alternate planes, which cross the film. Energies are on a 2×2 k-mesh that is shifted off Γ. Levels are on a 2×2 one with Γ, which can miss a band's edge, and so are HSE06's energies, as differences from r²SCAN+rVV10's. One-shot HSE06 is HSE06's energy and levels on r²SCAN+rVV10's orbitals, without self-consistency. There is no vibrational energy, substrate or electrode. The learned potential PET-MAD, with an electrostatic term of ours, relaxed 692 arrangements of a face on 2 cuts between the layers of cations, with the inside held, and then 10 whole films. It also relaxed 2 starts made from the forms that like films take at another thickness or strain, in a smaller cell or in a like compound, or from its own with Hf and Zr exchanged. With steps from PET-MAD, r²SCAN+rVV10 relaxed 1 structure. No larger cell was searched, and no other phase unless this film or a like one fell into it. Every atom was free, with no symmetry. The other functionals' values are single points on that structure and on its crystal's. By our own marks, a film keeps its phase if at most a twentieth of its middle layers' bonds break, as few are new, and as vectors they lie within 0.35 Å of the crystal's on average. A bond that moves by over 1.2 Å counts as broken.", "known_errors": ["r²SCAN+rVV10's bare surface energies, as means over Wulff shapes, against 17 measured on oxides, nearly all by calorimetry on powders: 28% off on average (our mark is 25%), and 7 are too large in size; the changes between them are 79% off (mark 50%), and 37 of 49 go the right way. This missed our marks. The measurements disagree too: monoclinic ZrO2 has 3.45 J/m² by its heat of solution (Radha et al., 2009), and 1.93 by that of adsorbing water (Drazin and Castro, 2015).", "r²SCAN+rVV10's shifts of the outer atoms, against 18 from diffraction on TiO2, Al2O3, MgO and ZnO: 64% off on average (our mark is 40%), and 12 are too large in size; 16 of 18 have the right sign. This missed our marks.", "The crystals' ionisation energies in HSE06, one-shot or self-consistent, against 9 from photoemission on oxides and GaN: 7% off on average (our mark is 10%), and 3 are too large in size; the changes between them are 71% off (mark 50%), and 24 of 27 go the right way. This missed our marks.", "A search with twice the effort, from another seed, found a lower form, by over 0.02 J/m², in 0 of 40 bare films that keep their phase. The largest gain was 0.00 J/m², or 0% of their mean surface energy.", "The records give the forms so found, but a film with no such start may have missed as much.", "In PBEsol, Quantum ESPRESSO's energies for each area differ from VASP's by 1.1% on average, in 82 of our bare films.", "On average over the 306 of our bare Hf0.5Zr0.5O2 films that had both, one-shot HSE06 differs from self-consistent HSE06 by 0.2% in the energy for each area, +0.05 eV (+0.6%) in the ionisation energy and +0.13 eV (+2.4%) in the gap."], "thickness_at_the_crystal's_density_nm": 2.28, "r²SCAN+rVV10_phase": "Of the 60 bonds that its middle has as cut, it has broken 0, and it has made 0 new. As vectors they lie 0.02 Å from the crystal's. The coordination there is 5.8. So it keeps its phase.", "energies": {"about": "The film's energy over that of its crystal, for the area of its two faces, so it's their mean.", "surface_energy_J_per_m2": {"r²SCAN+rVV10": 1.628, "r²SCAN": 1.424, "PBEsol": 1.325, "LDA": 1.528, "one-shot HSE06": 1.327, "HSE06": 1.324, "spread_as_percent_of_the_main_value": 19}, "the_compound's_usual_phase": "monoclinic (P2₁/c)", "the_film's_energy_over_that_phase's_crystal_meV_per_cation": {"r²SCAN+rVV10": 459.4, "r²SCAN": 393.8, "PBEsol": 412.6, "LDA": 501.8, "one-shot HSE06": 349.1, "HSE06": 350.4}, "its_own_crystal's_part_of_that_meV_per_cation": {"r²SCAN+rVV10": 131.9, "r²SCAN": 107.4, "PBEsol": 146.2, "LDA": 194.4, "one-shot HSE06": 82.2, "HSE06": 84.1}}, "r²SCAN+rVV10_stress": {"about": "The film's stress beyond its crystal's, as the mean of its two faces. It's positive where a face would shrink, and x is along the cell's first axis.", "surface_stress_N_per_m": {"xx": 1.05, "yy": 3.25, "xy": 4.77}}, "levels_eV": {"the_top's_vacuum_over_the_bottom's": {"r²SCAN+rVV10": 0.48, "r²SCAN": 0.48, "PBEsol": 0.44, "LDA": 0.42, "HSE06": 0.47}, "about_the_edges": "Against the vacuum beside each face. The film's own edges are its last filled and first empty levels, wherever in the film they lie. The crystal's edges are those of the bulk, placed by the mean potential at the middle layers' cations, so they leave out surface states and confinement.", "the_film's_own_edges": {"r²SCAN+rVV10": {"top": {"ionisation_energy": 7.25, "electron_affinity": 3.55}, "bottom": {"ionisation_energy": 6.77, "electron_affinity": 3.07}, "gap": 3.7}, "one-shot HSE06": {"top": {"ionisation_energy": 8.03, "electron_affinity": 3.08}, "bottom": {"ionisation_energy": 7.55, "electron_affinity": 2.6}, "gap": 4.95}, "HSE06": {"top": {"ionisation_energy": 7.97, "electron_affinity": 3.13}, "bottom": {"ionisation_energy": 7.51, "electron_affinity": 2.66}, "gap": 4.84}}, "the_crystal's_edges": {"r²SCAN+rVV10": {"top": {"ionisation_energy": 8.09, "electron_affinity": 2.9}, "bottom": {"ionisation_energy": 7.61, "electron_affinity": 2.42}, "gap": 5.19}, "one-shot HSE06": {"top": {"ionisation_energy": 8.85, "electron_affinity": 2.43}, "bottom": {"ionisation_energy": 8.37, "electron_affinity": 1.95}, "gap": 6.42}, "HSE06": {"top": {"ionisation_energy": 8.82, "electron_affinity": 2.51}, "bottom": {"ionisation_energy": 8.36, "electron_affinity": 2.05}, "gap": 6.31}}}, "r²SCAN+rVV10_structure": {"about": "Coordinations are Hoppe's effective ones, with their weighted bond lengths. An anion's charge is Bader's, with its hydrogens'. A face's anions are those down to 1.2 Å under its outer layer of cations. As cut, each layer has cations at more than one height, and the spacings are between the layers' mean heights, not between single planes.", "space_group_within_0.05_A": "P2", "its_cut_leaves_two_like_faces": true, "the_crystal": {"coordination": 5.8, "bond_A": 2.089, "bader_charge_e": 2.68, "anions": ["8 O on 3 cations at 2.10 Å, -1.34 e"]}, "layers_of_cations_from_the_top": {"coordination": [4.7, 5.7, 5.8, 5.8, 5.8, 5.8, 5.7, 4.7], "bond_A": [2.042, 2.087, 2.089, 2.089, 2.089, 2.089, 2.087, 2.044], "bader_charge_e": [2.6, 2.67, 2.68, 2.68, 2.68, 2.68, 2.67, 2.6]}, "spacings_between_them_A": [2.796, 2.836, 2.842, 2.844, 2.84, 2.83, 2.774], "their_changes_from_the_crystal's_percent": [-1.8, -0.4, -0.2, -0.1, -0.3, -0.6, -2.6], "each_face's_anions_and_any_foreign_ones_inside": {"top": ["2 O on 2 cations at 2.02 Å, -1.28 e", "2 O on 3 cations at 2.09 Å, -1.32 e"], "bottom": ["2 O on 2 cations at 2.01 Å, -1.27 e", "2 O on 3 cations at 2.08 Å, -1.32 e"]}, "cell_A": [[4.949, 0.0, 0.0], [0.0, 5.209, 0.0], [0.0, 0.0, 35.5]], "fractional_positions": {"O": "0.2444 0.5316 0.8032; 0.7496 0.9713 0.8032; 0.7270 0.4438 0.7552; 0.2671 0.0592 0.7552; 0.7282 0.9347 0.7242; 0.2657 0.5685 0.7242; 0.2216 0.0715 0.6760; 0.7719 0.4320 0.6760; 0.7675 0.9282 0.6441; 0.2262 0.5753 0.6441; 0.7217 0.4303 0.5962; 0.2724 0.0728 0.5962; 0.7262 0.9271 0.5639; 0.2684 0.5759 0.5639; 0.2223 0.0731 0.5161; 0.7724 0.4302 0.5161; 0.7687 0.9274 0.4838; 0.2260 0.5762 0.4838; 0.7231 0.4307 0.4360; 0.2724 0.0728 0.4359; 0.7268 0.9281 0.4039; 0.2694 0.5754 0.4038; 0.2247 0.0717 0.3557; 0.7715 0.4330 0.3556; 0.7689 0.9316 0.3244; 0.2273 0.5734 0.3243; 0.2661 0.0611 0.2754; 0.7317 0.4434 0.2753; 0.7293 0.9468 0.2458; 0.2689 0.5577 0.2457; 0.2413 0.0259 0.1968; 0.7564 0.4790 0.1968", "Zr": "0.9970 0.2514 0.7847; 0.4970 0.2516 0.7092; 0.9971 0.2515 0.6300; 0.4976 0.2514 0.5501; 0.9978 0.2515 0.4700; 0.4987 0.2518 0.3897; 0.9987 0.2520 0.3090; 0.4992 0.2522 0.2265", "Hf": "0.4970 0.7515 0.7724; 0.9969 0.7516 0.6904; 0.4970 0.7515 0.6098; 0.9974 0.7516 0.5295; 0.4975 0.7516 0.4495; 0.9983 0.7521 0.3698; 0.4987 0.7520 0.2910; 0.9990 0.7522 0.2173"}}, "run_times": ["a crystal's r²SCAN+rVV10 relaxation in VASP, with steps from PET-MAD, 2 runs (12 atoms): 255 to 406 s each on 16 vCPUs (AMD EPYC).", "a search of the faces with the learned potential PET-MAD, 2 runs (48 atoms): 172 to 418 s each on 16 vCPUs (AMD EPYC, Intel Xeon).", "a film's r²SCAN+rVV10 relaxation in VASP, with steps from PET-MAD (48 atoms): 1,655 s on 16 vCPUs (AMD EPYC).", "relaxations with the learned potential PET-MAD (48 atoms): 42 s on 8 vCPUs (Intel Xeon).", "a film's single points in VASP, in r²SCAN+rVV10, r²SCAN, PBEsol and the LDA, with Bader's charges by critic2 (48 atoms): 1,254 s on 16 vCPUs (AMD EPYC).", "a film's one-shot HSE06 single point in VASP, after one in r²SCAN+rVV10 (48 atoms): 919 s on 16 vCPUs (AMD EPYC).", "a film's HSE06 single point in VASP, after one in r²SCAN+rVV10 (48 atoms): 4,561 s on 32 vCPUs (Intel Xeon).", "a crystal's single points in VASP, in r²SCAN+rVV10, r²SCAN, PBEsol and the LDA, with Bader's charges by critic2 (12 atoms): 136 s on 8 vCPUs (Intel Xeon).", "a crystal's one-shot HSE06 single point in VASP, after one in r²SCAN+rVV10, 3 runs (12 atoms): 123 to 210 s each on 8 vCPUs (AMD EPYC).", "a crystal's HSE06 single point in VASP, after one in r²SCAN+rVV10 (12 atoms): 802 s on 16 vCPUs (AMD EPYC).", "a crystal's single points in VASP, in r²SCAN+rVV10, r²SCAN, PBEsol and the LDA, with Bader's charges by critic2, 2 runs (12 atoms): 199 to 322 s each on 16 vCPUs (AMD EPYC, Intel Xeon).", "a crystal's HSE06 single point in VASP, after one in r²SCAN+rVV10, 2 runs (12 atoms): 631 to 929 s each on 32 vCPUs (AMD EPYC, Intel Xeon)."]}